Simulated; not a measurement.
{"formula": "K3Ag2CeCl9", "space_group": "P-3m1", "property": "orbital make-up of the electronic states", "method": {"name": "r²SCAN+rVV10, with Löwdin's projections of the states", "program": "our DFT code", "known_error": "In our tests on 61 crystals, our DFT code and VASP agreed within 0.05 eV on a centre and 1 point on a share nine times in ten, but another choice of orbitals often changes a share by 10 to 60% of itself, and typically moves a centre by 0.1 eV, or by 0.3 for an early metal's d and 0.7 for a metal's p."}, "notes": ["Our DFT code projects the states on free atoms' orbitals, made orthogonal by Löwdin's method, and our own script averages over energy, so counts and shares are approximate.", "A shell's centre is the mean energy of the middle 80% of its filled states, over all its element's atoms, and its marks are the means around their 10% and 90% points. Its count includes its share of the bonds, so a formally empty shell has one too.", "Energies are from the valence-band top, and states are counted down to −12 eV, or −17 for K 3p, Ce 5d and Cl 3p. A shell may have gaps between its marks, so its centre is a mean and needn't be a level. Weight in a distant band can pull a mark far out, and the centre too.", "The shares of the highest filled and the lowest empty state are means over any states that are degenerate with them. Those within 0.3 eV can differ, since a flatter band nearby can outweigh that state.", "The rest of the states lies in shells that aren't named, such as most elements' outer s, or in no orbital, as between the atoms. Most metals' empty p shells aren't projected on, so their neighbours' counts and shares take in part of that weight.", "The d shell of Ce is wide enough to take in part of the neighbours' states, so its weight in the filled states can be too high.", "These states are calculated without spin–orbit coupling, which would split Ce 4f.", "The remaining notes are on the crystal's structure and ground state.", "r²SCAN+rVV10 puts Cu's and Ag's filled d levels too high, so such a compound's gap is typically 1 to 2 eV too narrow, and can close."], "values": {"filled_shells": {"K 3p": {"electrons_per_atom": 6.0, "centre_eV": -13.43, "lower_mark_eV": -13.6, "upper_mark_eV": -13.3}, "Ag 4d": {"electrons_per_atom": 9.8, "centre_eV": -2.43, "lower_mark_eV": -4.2, "upper_mark_eV": -1.0}, "Ce 5d": {"electrons_per_atom": 2.0, "centre_eV": null, "lower_mark_eV": null, "upper_mark_eV": -2.6}, "Ce 4f": {"electrons_per_atom": 1.0, "centre_eV": -1.84, "lower_mark_eV": -3.7, "upper_mark_eV": 0.0}, "Cl 3p": {"electrons_per_atom": 5.5, "centre_eV": -3.04, "lower_mark_eV": -4.4, "upper_mark_eV": -1.6}}, "shares_within_0.3_eV_of_the_valence_band_top_percent": {"Cl 3p": 44, "Ag 4d": 41, "Ce 4f": 11, "Ce 5d": 1, "the rest": 3}, "shares_within_0.3_eV_of_the_conduction_band_bottom_percent": {"Ce 4f": 97, "Cl 3p": 2}, "shares_of_the_highest_filled_state_percent": {"Cl 3p": 43, "Ag 4d": 37, "Ce 4f": 19, "the rest": 2}, "shares_of_the_lowest_empty_state_percent": {"Ce 4f": 100}}, "structure": {"cell": {"a": 7.368, "c": 9.367}, "sites": [["K", "1a", 0, 0, 0], ["K", "2d", "1/3", "2/3", 0.2482], ["Ag", "2d", "1/3", "2/3", 0.8403], ["Ce", "1b", 0, 0, 0.5], ["Cl", "3e", 0.5, 0, 0], ["Cl", "6i", 0.1652, 0.8348, 0.6682]], "relaxed_in": "r²SCAN+rVV10", "starting_structure": "a calculated one from the Alexandria database"}, "ground_state": {"method": "r²SCAN+rVV10", "program": "our DFT code", "energy_above_hull_meV_per_atom": 64, "magnetic_order": "none"}, "notes_on_the_results": {"notes": ["Part of Ce 5d lies far down, among the s bands, which pull its lower mark down to −15.6 eV, and can pull its centre too, which comes out at −5.65 eV, so neither is given as a value.", "The highest energy at which K 3p holds most of the states is −13.27 eV, and the next band begins 8.15 eV above that."]}, "run_times": {"this_property": ["Our DFT code, r²SCAN+rVV10 single point with density of states (15 atoms, 75 k-points, 486-point k-mesh for the density of states): 20 s on 16 vCPUs (AMD EPYC)."]}}